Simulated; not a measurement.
{"formula": "NbRhGa", "space_group": "P-6m2", "property": "Bader charges", "method": {"name": "r²SCAN, with Bader's analysis of the density", "program": "our DFT code", "known_error": "In our tests on over 100 crystals, our DFT code's and VASP's mean charges of an element differed by 0.01 e in the median, and by about 0.3 e at most, in perchlorates, where our DFT code's match a calculation with all the electrons."}, "notes": ["A Bader charge is not an oxidation state: in a salt it's usually smaller, and in an alloy it also counts how the atoms share the space.", "Our own script averages the atoms' charges, and gives any maximum of the density on a bond between two like atoms of a non-metal or metalloid to those atoms.", "Electrons between the atoms, as in an electride, count as an atom's unless the density has a maximum there."], "caution": "The crystal's structure or ground state is in some doubt; see the notes after the results.", "values": {"mean_charges_e": {"Nb": 1.12, "Rh": -1.03, "Ga": -0.08}, "mean_basin_volumes_Å3": {"Nb": 13.9, "Rh": 17.9, "Ga": 14.0}}, "structure": {"cell": {"a": 4.323, "c": 2.829}, "sites": [["Nb", "1a", 0, 0, 0], ["Rh", "1d", "1/3", "2/3", 0.5], ["Ga", "1f", "2/3", "1/3", 0.5]], "relaxed_in": "r²SCAN", "starting_structure": "a calculated one from the Alexandria database"}, "ground_state": {"method": "r²SCAN", "program": "our DFT code", "energy_above_hull_meV_per_atom": 54, "magnetic_order": "none"}, "notes_on_the_results": {"notes": ["The remaining notes are on the crystal's structure and ground state.", "The crystal lies 54 meV per atom above another structure of this formula, one from OQMD in space group P6_3/mmc."]}, "run_times": {"this_property": ["Our DFT code, r²SCAN single point with Bader charges (3 atoms, 5,175 k-points): 14 s on 4 vCPUs (Intel Xeon)."]}}